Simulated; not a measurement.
{"subject": "Diffusion of Ti along the coherent interface of Al(111) with Ti-terminated TiN(111)", "series": ["Solutes and the host's own atoms diffusing along the coherent interface of Al(111) with Ti-terminated TiN(111), in which the moving element changes", "Diffusion of Ti along interfaces of Al (fcc), in which the liner or cap changes"], "method": "Plane-wave PAW r²SCAN, at a cutoff of 510 eV, with no spin–orbit coupling, zero-point energy, tunnelling or entropy. The periodic cell has 156 sites and one defect, 9.8 Å from its images. Its size is fixed, as are the atoms at its second interface, 13.8 Å away through the Al and 9.8 Å on the other side. The perfect crystal's cell has 108 sites, and meshes that are about as dense. The perfect crystal's lowest form was also relaxed in r²SCAN in a cell of 256 sites. That changes its lowest energy by -0.12 eV in r²SCAN, and the segregation energies count from there. PBEsol and RPBE take r²SCAN's change. The perfect crystal's barriers are still the smaller cell's. A learned potential proposed the defect's forms and the hops between them, some of several atoms at once, from 4.5 Å into the Al, where heights are negative, to 1.0 Å beyond the interface. The guest wasn't tried on the sites of the TiN or inside that, where it may lie lower. An optimiser of ours then relaxed on r²SCAN's forces the forms that might be lowest, and the forms and saddles of the lowest routes, aiming at 0.03 eV/Å, on 6 k-points and with a Gaussian smearing of 0.25 eV. Those runs had no spin. It passed by those of the host's hops that the potential, corrected by the case's DFT results, put about 0.3 eV or more under their route's top. Hops in which atoms pass from site to site in a ring round the cell were left out. Each relaxed hop was traced from end to end, in steps that move no atom by more than about 1 Å, so a short one may have no points but its ends and its top. No frequencies were calculated. Each energy is a single point on 29 k-points, with a search for lower electronic states, extrapolated from a smearing of 0.15 eV. There the program solves a few k-points and interpolates to the rest, and the search's trials take a coarser mesh. The other methods are such single points on r²SCAN's deciding structures, on 29 k-points, scaled to their own volume of Al: PBEsol (480 eV, lengths × 1.0048) and RPBE (480 eV, lengths × 1.0177). Lengths, charges and moments are r²SCAN's. A route is a chain of hops that carries Ti on without end, at least partly along the named direction, and its migration barrier is its highest point over that defect's lowest form. A guest and its vacancy or extra atom travel together, within about half the cell's width, so routes on which they part are left out. Each activation energy counts from the lowest state in its own cell, so where the interface binds the mover it can have a higher one than the crystal and still carry more. An activation energy adds the cost of forming that defect from the lowest state of Ti in the same cell, with the host's atoms taken from or given to the perfect crystal.", "known_errors": "In random cases without a gap, a second search, twice as hard and on another potential, changed the easiest direction's value by 0.03 eV on average (2% of the mean value), and by over 0.1 eV in 4 of 32, and the other direction's by 0.02 eV on average (1% of the mean value), and by over 0.1 eV in 3 of 32. In tests, mostly of metals' grain boundaries, a new search in a cell of about twice the area changed the easiest direction's value by 0.15 eV on average (8% of the mean value), and by over 0.1 eV in 7 of 12, and the other direction's by 0.13 eV on average (6% of the mean value), and by over 0.1 eV in 3 of 11. One ordered boundary or interface at 0 K isn't a real one, which is more disordered and has many routes. Ti in Al still feels its images in these cells. ", "lab_check": "This sort missed its lab check, of activation energies along wires' interfaces. Differences between liners or caps were off by 0.39 eV, or 128% of their measured size. Real liners and caps are often amorphous, and ours are crystals.", "clean_interface": {"method": "r²SCAN", "surface_cells_of_wire_and_partner": [1, 1], "angle_between_their_shortest_lattice_vectors_deg": 0.0, "wire_strain_percent": 0, "partner_principal_strains_percent": [-5.6, -5.6], "wire_thickness_A": 13.8, "partner_thickness_A": 9.7, "wire_atoms_in_a_full_layer": 12, "wire_atoms_added_at_the_interface": 0, "wires_outer_layers": [{"atoms": 12, "spacing_from_the_partners_first_layer_A": 2.26}], "pairs_across_the_interface": {"Al-N": {"shortest_A": 3.83}, "Al-Ti": {"shortest_A": 2.79, "within_3.37_A": {"pairs_per_nm2": 43.4, "mean_A": 2.79}}}, "work_of_separation_J_m2": 4.18, "work_of_parting_one_layer_within_the_wire_J_m2": 1.93, "found_by": "learned potentials' searches over translations and the number of the wire's atoms, with the lowest forms relaxed in r²SCAN. The orientation and termination were chosen, and the interface was kept sharp."}, "in_the_perfect_crystal": [{"defect": "Ti on a site", "searched": {"PET-MAD": {"starts": 5, "forms": 1}, "r²SCAN": {"forms": 1}}, "forms": [{"form": "A", "Ti": {"neighbours_A": {"Al": [2.8, 2.8, 2.8, 2.8, 2.8, 2.8, 2.8, 2.8, 2.8, 2.8, 2.81, 2.81]}, "next_atom_beyond_those_A": 4.01, "Voronoi_volume_A3": 15.6, "from_the_nearest_Al_site_A": 0.0}, "over_the_lowest_form_eV": {"r²SCAN": 0.0}}], "lowest_form_over_the_lowest_state_of_Ti_here_eV": {"r²SCAN": 0.0, "PBEsol": 0.0, "RPBE": 0.0}}, {"defect": "Ti in place of Al, with one Al vacancy", "searched": {"PET-MAD": {"starts": 20, "forms": 5, "paths": 15}, "r²SCAN": {"forms": 4, "paths": 1}}, "forms": [{"form": "A", "Ti": {"neighbours_A": {"Al": [2.79, 2.79, 2.8, 2.8, 2.8, 2.8, 2.8, 2.8, 2.82, 2.82, 2.82, 2.82]}, "next_atom_beyond_those_A": 3.99, "Voronoi_volume_A3": 15.6, "from_the_nearest_Al_site_A": 0.03}, "emptiest_Al_site_before_it_was_emptied": {"neighbours_A": {"Al": [2.82, 2.82, 2.82, 2.82, 2.82, 2.82, 2.82, 2.82, 2.82, 2.82, 2.82, 2.82]}, "next_atom_beyond_those_A": 3.99, "Voronoi_volume_A3": 15.9}, "nearest_atom_to_that_site_now_A": 2.77, "Ti_to_that_A": 3.96, "over_the_lowest_form_eV": {"r²SCAN": 0.0}}, {"form": "B", "Ti": {"neighbours_A": {"Al": [2.79, 2.79, 2.79, 2.79, 2.79, 2.8, 2.8, 2.8, 2.8, 2.8, 2.8]}, "next_atom_beyond_those_A": 3.94, "Voronoi_volume_A3": 16.6, "from_the_nearest_Al_site_A": 0.0}, "emptiest_Al_site_before_it_was_emptied": {"neighbours_A": {"Al": [2.82, 2.82, 2.82, 2.82, 2.82, 2.82, 2.82, 2.82, 2.82, 2.82, 2.82, 2.82]}, "next_atom_beyond_those_A": 3.99, "Voronoi_volume_A3": 15.9}, "nearest_atom_to_that_site_now_A": 2.75, "Ti_to_that_A": 2.83, "over_the_lowest_form_eV": {"r²SCAN": 0.34}}], "lowest_form_over_the_lowest_state_of_Ti_here_eV": {"r²SCAN": 0.64, "PBEsol": 0.69, "RPBE": 0.57}, "main_hops": [{"hop": 1, "between_forms": ["B", "B"], "atoms_that_move_A": [["Ti", 2.83]], "Ti_at_the_top": {"neighbours_A": {"Al": [2.62, 2.62, 2.62, 2.62, 3.01, 3.01, 3.01, 3.02]}, "next_atom_beyond_those_A": 3.66, "Voronoi_volume_A3": 19.8}, "top_over_its_two_ends_eV": {"r²SCAN": [1.34, 1.34]}, "top_over_the_lowest_form_eV": {"r²SCAN": 1.68}}], "lowest_route_in_any_direction": {"hops_in_a_repeat": 4, "repeat_A": 2.83, "highest_hop": 1, "migration_barrier_eV": {"r²SCAN": 1.68, "PBEsol": 1.58, "RPBE": 1.49}}}, {"defect": "Ti as an interstitial, or on a site beside an interstitial Al atom", "not_calculated": "The learned potential put this defect's forms, and any routes that it found, over 1 eV above another's."}], "at_the_interface": [{"defect": "Ti on a site", "searched": {"PET-MAD": {"starts": 10, "forms": 2}, "r²SCAN": {"forms": 1}}, "forms": [{"form": "A", "Ti": {"height_A": -3.49, "neighbours_A": {"Al": [2.78, 2.78, 2.78, 2.81, 2.81, 2.81, 2.81, 2.81, 2.81, 2.85, 2.85, 2.85]}, "next_atom_beyond_those_A": 4.0, "Voronoi_volume_A3": 15.7, "from_the_nearest_Al_site_A": 0.02}, "over_the_lowest_form_eV": {"r²SCAN": 0.0}}], "lowest_form_over_the_lowest_state_of_Ti_here_eV": {"r²SCAN": 0.0, "PBEsol": 0.0, "RPBE": 0.0}}, {"defect": "Ti in place of Al, with one Al vacancy", "searched": {"PET-MAD": {"starts": 58, "forms": 26, "paths": 32}, "r²SCAN": {"forms": 4, "paths": 2}}, "forms": [{"form": "A", "Ti": {"height_A": -3.49, "neighbours_A": {"Al": [2.78, 2.78, 2.78, 2.81, 2.81, 2.81, 2.85, 2.85, 2.85, 2.85, 2.85, 2.85]}, "next_atom_beyond_those_A": 4.0, "Voronoi_volume_A3": 15.9, "from_the_nearest_Al_site_A": 0.02}, "emptiest_Al_site_before_it_was_emptied": {"height_A": -3.47, "neighbours_A": {"Al": [2.81, 2.81, 2.81, 2.82, 2.82, 2.82, 2.82, 2.82, 2.82, 2.85, 2.85, 2.85]}, "next_atom_beyond_those_A": 3.99, "Voronoi_volume_A3": 16.0}, "nearest_atom_to_that_site_now_A": 2.77, "Ti_to_that_A": 5.65, "over_the_lowest_form_eV": {"r²SCAN": 0.0}}, {"form": "B", "Ti": {"height_A": -3.48, "neighbours_A": {"Al": [2.77, 2.77, 2.78, 2.79, 2.8, 2.81, 2.81, 2.81, 2.83, 2.84, 2.84]}, "next_atom_beyond_those_A": 3.94, "Voronoi_volume_A3": 16.8, "from_the_nearest_Al_site_A": 0.02}, "emptiest_Al_site_before_it_was_emptied": {"height_A": -3.47, "neighbours_A": {"Al": [2.81, 2.81, 2.81, 2.82, 2.82, 2.82, 2.82, 2.82, 2.82, 2.85, 2.85, 2.85]}, "next_atom_beyond_those_A": 3.99, "Voronoi_volume_A3": 16.0}, "nearest_atom_to_that_site_now_A": 2.73, "Ti_to_that_A": 2.84, "over_the_lowest_form_eV": {"r²SCAN": 0.41}}], "lowest_form_over_the_lowest_state_of_Ti_here_eV": {"r²SCAN": 0.59, "PBEsol": 0.66, "RPBE": 0.53}, "main_hops": [{"hop": 1, "between_forms": ["B", "B"], "atoms_that_move_A": [["Ti", 2.85]], "Ti_at_the_top": {"height_A": -3.51, "neighbours_A": {"Al": [2.59, 2.61, 2.64, 2.65, 2.97, 2.97, 3.05, 3.05]}, "next_atom_beyond_those_A": 3.59, "Voronoi_volume_A3": 19.8}, "top_over_its_two_ends_eV": {"r²SCAN": [1.21, 1.21]}, "top_over_the_lowest_form_eV": {"r²SCAN": 1.62}}], "lowest_route_along_[-101]": {"hops_in_a_repeat": 4, "repeat_A": {"[-101]": 1.41, "[1-21]": 2.45}, "highest_hop": 1, "migration_barrier_eV": {"r²SCAN": 1.62, "PBEsol": 1.47, "RPBE": 1.38}}, "lowest_route_along_[1-21]": {"hops_in_a_repeat": 4, "repeat_A": {"[-101]": 1.41, "[1-21]": 2.45}, "highest_hop": 1, "migration_barrier_eV": {"r²SCAN": 1.62, "PBEsol": 1.47, "RPBE": 1.38}}}, {"defect": "Ti as an interstitial, or on a site beside an interstitial Al atom", "not_calculated": "The learned potential put this defect's forms, and any routes that it found, over 1 eV above another's."}], "result": {"in the perfect crystal": {"carried_in_r²SCAN_by": "Ti in place of Al, with one Al vacancy", "activation_energy_eV": {"r²SCAN": 2.32, "PBEsol": 2.27, "RPBE": 2.06}}, "along [-101]": {"carried_in_r²SCAN_by": "Ti in place of Al, with one Al vacancy", "activation_energy_eV": {"r²SCAN": 2.21, "PBEsol": 2.13, "RPBE": 1.91}}, "along [1-21]": {"carried_in_r²SCAN_by": "Ti in place of Al, with one Al vacancy", "activation_energy_eV": {"r²SCAN": 2.21, "PBEsol": 2.13, "RPBE": 1.91}}, "segregation_energy_eV_negative_if_bound": {"r²SCAN": 0.18, "PBEsol": 0.18, "RPBE": 0.19}, "easiest_top_over_the_lowest_state_in_the_perfect_crystal_eV": {"r²SCAN": 2.38, "PBEsol": 2.31, "RPBE": 2.09}, "easiest_direction_less_the_perfect_crystal_eV": {"r²SCAN": -0.12, "PBEsol": -0.14, "RPBE": -0.15}, "agreement": "The methods agree on the sign. In r²SCAN, PBEsol and RPBE the activation energy is lower along the interface. They span 0.03 eV, or 20% of the largest.", "with_the_segregation_energy_counted": {"about": "That difference plus the segregation energy is the change in the activation energy of the flux of Ti, while it's dilute and in equilibrium with the perfect crystal. A strongly bound one soon fills its sites, and then gains less.", "easiest_direction_less_the_perfect_crystal_eV": {"r²SCAN": 0.06, "PBEsol": 0.05, "RPBE": 0.04}, "agreement": "In r²SCAN that flux has a higher activation energy along the interface. In PBEsol and RPBE the difference is within 0.05 eV of zero. They span 0.02 eV, or 33% of the largest."}, "log10_rates": {"about": "The common logarithm of (kT/h) exp(−E/kT), per second, with that activation energy as E. The prefactor is assumed, and entropies and correlation are left out, so it may be off by a few powers of ten.", "at_100_C": {"easiest direction": {"r²SCAN": -17.0, "PBEsol": -15.9, "RPBE": -12.9, "spread": 4.1}, "perfect crystal": {"r²SCAN": -18.4, "PBEsol": -17.8, "RPBE": -14.9, "spread": 3.5}}, "at_400_C": {"easiest direction": {"r²SCAN": -3.4, "PBEsol": -2.8, "RPBE": -1.2, "spread": 2.2}, "perfect crystal": {"r²SCAN": -4.2, "PBEsol": -3.8, "RPBE": -2.3, "spread": 1.9}}}}, "structures": {"of": "Ti in place of Al, with one Al vacancy, at the interface, relaxed in r²SCAN", "cell_A": [[8.4748, 4.8929, 0.0], [-8.4748, 4.8929, 0.0], [1.4125, -0.8155, 23.5878]], "interface_at_z_A": 11.79, "symbols": "N Ti N Ti N Ti N Ti N Ti N Ti N Ti N Ti N Ti N Ti N Ti N Ti Al Al Al Al Al Al Al Al Al Al Al Al Ti N Ti N Ti Ti N Ti N Ti Ti N Ti N Ti Ti N Ti N Ti Ti N Ti N Ti Ti N Ti N Ti Ti N Ti N Ti Ti N Ti N Ti Ti N Ti N Ti Ti N Ti N Ti Ti N Ti N Ti Ti N Ti N Ti Al Al Al Al Al Al Al Al Al Al Al Al Al Al Al Al Al Al Al Al Al Al Al Al Al Al Al Al Al Al Al Al Al Al Al Al Al Al Al Al Al Al Al Al Al Al Al Al Al Al Al Al Al Al Al Al Al Al Ti", "lowest_form_A": [[-2.82, 3.26, 19.21], [-1.41, 2.44, 20.41], [-4.23, 5.71, 19.21], [-2.82, 4.89, 20.41], [1.42, 0.81, 19.21], [2.83, -0.0, 20.41], [0.0, 3.26, 19.21], [1.42, 2.44, 20.41], [-1.41, 5.71, 19.21], [0.0, 4.89, 20.41], [2.83, 3.26, 19.21], [4.24, 2.44, 20.41], [1.42, 5.71, 19.21], [2.83, 4.89, 20.41], [0.0, 8.15, 19.21], [1.42, 7.34, 20.41], [5.66, 3.26, 19.21], [7.07, 2.44, 20.41], [4.24, 5.71, 19.21], [5.66, 4.89, 20.41], [2.83, 8.15, 19.21], [4.24, 7.34, 20.41], [7.07, 5.71, 19.21], [8.48, 4.89, 20.41], [-4.23, 4.08, 22.67], [-5.64, 6.52, 22.67], [0.0, 1.63, 22.67], [-1.41, 4.08, 22.67], [-2.82, 6.52, 22.67], [1.42, 4.08, 22.67], [0.0, 6.52, 22.67], [-1.41, 8.97, 22.67], [4.24, 4.08, 22.67], [2.83, 6.52, 22.67], [1.42, 8.97, 22.67], [5.66, 6.52, 22.67], [-1.41, 2.45, 12.92], [-4.23, 4.08, 14.13], [-2.82, 3.26, 15.38], [-1.41, 2.44, 16.67], [-4.23, 4.08, 17.97], [-2.81, 4.89, 12.95], [-5.64, 6.53, 14.13], [-4.23, 5.71, 15.38], [-2.82, 4.89, 16.67], [-5.64, 6.52, 17.96], [2.83, 0.0, 12.95], [0.0, 1.63, 14.13], [1.42, 0.81, 15.37], [2.83, -0.0, 16.67], [0.0, 1.63, 17.96], [1.41, 2.45, 12.93], [-1.4, 4.07, 14.13], [0.0, 3.26, 15.37], [1.42, 2.44, 16.67], [-1.41, 4.08, 17.96], [0.01, 4.89, 12.93], [-2.82, 6.52, 14.13], [-1.41, 5.71, 15.37], [0.01, 4.89, 16.67], [-2.82, 6.52, 17.96], [4.24, 2.44, 12.92], [1.42, 4.08, 14.13], [2.83, 3.26, 15.37], [4.24, 2.45, 16.67], [1.42, 4.08, 17.96], [2.83, 4.88, 12.93], [0.01, 6.52, 14.13], [1.42, 5.71, 15.37], [2.83, 4.89, 16.67], [0.0, 6.52, 17.96], [1.42, 7.34, 12.92], [-1.41, 8.97, 14.13], [0.01, 8.15, 15.37], [1.42, 7.34, 16.67], [-1.41, 8.97, 17.96], [7.08, 2.45, 12.93], [4.24, 4.07, 14.13], [5.66, 3.26, 15.37], [7.07, 2.44, 16.67], [4.24, 4.08, 17.96], [5.66, 4.88, 12.93], [2.83, 6.52, 14.13], [4.24, 5.71, 15.37], [5.66, 4.89, 16.67], [2.83, 6.52, 17.96], [4.24, 7.33, 12.95], [1.42, 8.97, 14.13], [2.83, 8.15, 15.38], [4.24, 7.34, 16.67], [1.42, 8.97, 17.96], [8.48, 4.89, 12.93], [5.66, 6.52, 14.13], [7.07, 5.71, 15.37], [8.48, 4.89, 16.67], [5.66, 6.52, 17.96], [-4.23, 4.08, 1.44], [-2.82, 3.25, 3.72], [-1.38, 2.43, 6.04], [-2.85, 3.27, 10.67], [-5.64, 6.52, 1.43], [-4.23, 5.71, 3.72], [-2.83, 4.88, 6.05], [-5.65, 6.54, 8.33], [-4.22, 5.67, 10.67], [0.01, 1.63, 1.43], [1.43, 0.82, 3.73], [2.85, -0.0, 6.05], [0.03, 1.67, 8.33], [1.4, 0.83, 10.67], [-1.41, 4.08, 1.43], [0.01, 3.25, 3.72], [1.44, 2.46, 6.07], [-1.38, 4.07, 8.33], [-0.02, 3.26, 10.65], [-2.82, 6.52, 1.42], [-1.41, 5.69, 3.73], [0.01, 4.86, 6.07], [-2.81, 6.5, 8.32], [-1.39, 5.71, 10.67], [1.42, 4.08, 1.43], [2.83, 3.27, 3.71], [4.24, 2.47, 6.04], [2.84, 3.24, 10.65], [0.0, 6.52, 1.43], [1.41, 5.7, 3.72], [2.8, 4.9, 6.07], [0.03, 6.48, 8.33], [1.43, 5.73, 10.65], [-1.41, 8.97, 1.43], [0.0, 8.15, 3.71], [1.39, 7.32, 6.04], [-1.41, 8.97, 8.34], [0.01, 8.17, 10.66], [4.24, 4.08, 1.43], [5.65, 3.27, 3.7], [7.05, 2.44, 6.04], [4.2, 4.08, 8.33], [5.67, 3.25, 10.66], [2.84, 6.52, 1.43], [4.23, 5.72, 3.73], [5.66, 4.91, 6.04], [2.81, 6.5, 8.33], [4.24, 5.68, 10.67], [1.43, 8.97, 1.43], [2.82, 8.15, 3.72], [4.23, 7.35, 6.05], [1.44, 8.98, 8.32], [2.86, 8.18, 10.67], [5.65, 6.53, 1.42], [7.07, 5.7, 3.7], [8.49, 4.88, 6.04], [5.63, 6.53, 8.32], [7.05, 5.7, 10.66], [-4.23, 4.07, 8.31]], "top_of_the_easiest_route_A": [[-2.82, 3.26, 19.21], [-1.41, 2.44, 20.41], [-4.23, 5.71, 19.21], [-2.82, 4.89, 20.41], [1.42, 0.81, 19.21], [2.83, -0.0, 20.41], [0.0, 3.26, 19.21], [1.42, 2.44, 20.41], [-1.41, 5.71, 19.21], [0.0, 4.89, 20.41], [2.83, 3.26, 19.21], [4.24, 2.44, 20.41], [1.42, 5.71, 19.21], [2.83, 4.89, 20.41], [0.0, 8.15, 19.21], [1.42, 7.34, 20.41], [5.66, 3.26, 19.21], [7.07, 2.44, 20.41], [4.24, 5.71, 19.21], [5.66, 4.89, 20.41], [2.83, 8.15, 19.21], [4.24, 7.34, 20.41], [7.07, 5.71, 19.21], [8.48, 4.89, 20.41], [-4.23, 4.08, 22.67], [-5.64, 6.52, 22.67], [0.0, 1.63, 22.67], [-1.41, 4.08, 22.67], [-2.82, 6.52, 22.67], [1.42, 4.08, 22.67], [0.0, 6.52, 22.67], [-1.41, 8.97, 22.67], [4.24, 4.08, 22.67], [2.83, 6.52, 22.67], [1.42, 8.97, 22.67], [5.66, 6.52, 22.67], [-1.42, 2.46, 12.91], [-4.24, 4.08, 14.14], [-2.82, 3.26, 15.38], [-1.41, 2.45, 16.67], [-4.24, 4.08, 17.97], [-2.83, 4.9, 12.96], [-5.65, 6.53, 14.14], [-4.24, 5.71, 15.38], [-2.82, 4.89, 16.67], [-5.65, 6.52, 17.97], [2.82, 0.0, 12.94], [-0.01, 1.64, 14.12], [1.41, 0.82, 15.38], [2.82, 0.0, 16.67], [0.0, 1.63, 17.96], [1.41, 2.45, 12.93], [-1.41, 4.08, 14.13], [-0.0, 3.26, 15.37], [1.41, 2.45, 16.67], [-1.41, 4.08, 17.96], [-0.01, 4.9, 12.91], [-2.83, 6.53, 14.14], [-1.41, 5.71, 15.38], [0.0, 4.89, 16.67], [-2.82, 6.52, 17.97], [4.23, 2.45, 12.94], [1.41, 4.08, 14.12], [2.82, 3.26, 15.38], [4.24, 2.45, 16.67], [1.42, 4.08, 17.96], [2.82, 4.9, 12.93], [-0.0, 6.53, 14.13], [1.41, 5.71, 15.37], [2.83, 4.89, 16.67], [0.0, 6.52, 17.96], [1.41, 7.34, 12.93], [-1.42, 8.97, 14.13], [-0.0, 8.16, 15.37], [1.41, 7.34, 16.67], [-1.41, 8.97, 17.96], [7.06, 2.44, 12.92], [4.24, 4.08, 14.13], [5.65, 3.26, 15.38], [7.06, 2.45, 16.67], [4.24, 4.08, 17.96], [5.65, 4.89, 12.93], [2.83, 6.53, 14.13], [4.24, 5.71, 15.37], [5.65, 4.89, 16.67], [2.83, 6.52, 17.96], [4.24, 7.35, 12.92], [1.41, 8.97, 14.13], [2.82, 8.16, 15.38], [4.24, 7.34, 16.67], [1.42, 8.97, 17.96], [8.47, 4.89, 12.93], [5.65, 6.53, 14.13], [7.06, 5.71, 15.37], [8.48, 4.89, 16.67], [5.65, 6.52, 17.96], [-4.17, 4.04, 1.44], [-2.73, 3.18, 3.69], [-1.26, 2.32, 6.0], [-2.84, 3.31, 10.6], [-5.59, 6.49, 1.43], [-4.16, 5.66, 3.71], [-2.59, 4.76, 5.87], [-5.68, 6.54, 8.4], [-4.3, 5.74, 10.73], [0.07, 1.59, 1.43], [1.52, 0.75, 3.74], [3.03, -0.05, 6.17], [0.07, 1.51, 8.33], [1.39, 0.78, 10.69], [-1.35, 4.04, 1.42], [0.11, 3.2, 3.69], [1.53, 2.38, 6.03], [-1.14, 3.92, 8.25], [0.03, 3.24, 10.67], [-2.76, 6.49, 1.44], [-1.29, 5.67, 3.69], [0.18, 4.83, 6.0], [-1.46, 5.7, 10.6], [1.49, 4.04, 1.43], [2.93, 3.2, 3.74], [4.39, 2.3, 6.17], [1.56, 4.08, 8.33], [2.84, 3.3, 10.69], [0.07, 6.5, 1.42], [1.52, 5.66, 3.71], [2.97, 4.81, 6.06], [-0.02, 6.46, 8.33], [1.4, 5.72, 10.66], [-1.35, 8.93, 1.44], [0.09, 8.1, 3.74], [1.53, 7.28, 6.07], [-1.35, 8.9, 8.34], [0.0, 8.13, 10.66], [4.3, 4.04, 1.44], [5.73, 3.2, 3.76], [7.13, 2.35, 6.11], [4.38, 3.97, 8.36], [5.66, 3.24, 10.66], [2.9, 6.5, 1.44], [4.33, 5.66, 3.74], [5.76, 4.82, 6.08], [2.92, 6.51, 8.34], [4.26, 5.72, 10.66], [1.48, 8.94, 1.44], [2.93, 8.12, 3.76], [4.36, 7.33, 6.11], [1.58, 8.91, 8.36], [2.85, 8.16, 10.66], [5.71, 6.48, 1.42], [7.16, 5.64, 3.71], [8.62, 4.81, 6.06], [5.7, 6.58, 8.33], [7.05, 5.71, 10.66], [-3.39, 5.22, 8.28]]}, "run_times": ["search for forms and paths on the learned potential PET-MAD, 14 runs (107 to 156 atoms): 1 to 4,592 s each on 8 vCPUs (AMD EPYC, AMD EPYC 9755, Intel Xeon).", "search for forms and paths on the learned potential PET-MAD, 2 runs (155 to 157 atoms): 411 to 11,673 s each on 16 vCPUs (AMD EPYC 9755, Intel Xeon 6975P-C).", "force constants on the learned potential PET-MAD, from which DFT's optimiser starts, 6 runs (155 to 156 atoms): 62 to 115 s each on 8 vCPUs (AMD EPYC 9755).", "r²SCAN relaxations of forms, paths and saddles in the DFT code, 6 runs (155 to 156 atoms): 12 to 36 s each on one H100.", "r²SCAN single point, with a search for lower electronic states, in the DFT code, 10 runs (107 to 256 atoms): 18 to 44 s each on one H100.", "PBEsol stresses of the perfect crystal, for its lattice, in the DFT code (1 atoms): 4 s on 16 vCPUs (AMD EPYC).", "PBEsol single point, with a search for lower electronic states, in the DFT code, 6 runs (107 to 156 atoms): 15 to 23 s each on one H100.", "RPBE stresses of the perfect crystal, for its lattice, in the DFT code (1 atoms): 4 s on 16 vCPUs (AMD EPYC).", "RPBE single point, with a search for lower electronic states, in the DFT code, 6 runs (107 to 156 atoms): 14 to 23 s each on one H100.", "r²SCAN single point, with a search for lower electronic states, in the DFT code (156 atoms): 43 s on one H200.", "PBEsol single point, with a search for lower electronic states, in the DFT code (156 atoms): 354 s on 16 vCPUs (AMD EPYC).", "RPBE single point, with a search for lower electronic states, in the DFT code (156 atoms): 304 s on 16 vCPUs (AMD EPYC).", "r²SCAN relaxations of forms, paths and saddles in the DFT code, 5 runs (107 to 108 atoms): 109 to 371 s each on 8 vCPUs (AMD EPYC, Intel Xeon).", "r²SCAN single point, with a search for lower electronic states, in the DFT code (108 atoms): 139 s on 16 vCPUs (Intel Xeon).", "r²SCAN single point, with a search for lower electronic states, in the DFT code, 2 runs (108 atoms): 119 to 138 s each on 8 vCPUs (AMD EPYC).", "PBEsol single point, with a search for lower electronic states, in the DFT code (108 atoms): 62 s on 8 vCPUs (AMD EPYC).", "RPBE single point, with a search for lower electronic states, in the DFT code (108 atoms): 65 s on 8 vCPUs (AMD EPYC).", "r²SCAN relaxation, 2 runs (108 to 256 atoms): 21 to 147 s each on 8 vCPUs (AMD EPYC, Intel Xeon)."]}